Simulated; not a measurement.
{"formula": "Na3Cd2OsO6", "space_group": "C2/m", "property": "magnetic ground state among collinear orders", "method": {"name": "r²SCAN", "program": "dft", "known_error": "On insulators without a U in our tests, it told rightly whether a magnet has a net moment or is an antiferromagnet in 124 of 135, missed measured ordered moments by 0.4 μB on average, and gave an order to 9 of 22 that really have none. Its competing phases and elements may have used any of our builds. Put on one zero, their energies agreed within 0.13 meV per atom in nine of ten, but about one magnetic run in fifty ended in another state."}, "notes": ["The moments are spins alone, and a site's is that within a sphere whose radius is about 0.4 of its atom's shortest bond. That holds only a third to three quarters of a 4d or 5d ion's spin.", "A label such as O1 counts that element's sites, in the structure's order.", "The values with spin–orbit coupling rest on a further run, with no atom moved and the spins started along c. All the others leave it out.", "With spin–orbit coupling a gap in r²SCAN is usually too narrow, so it needn't be nearer the real one than the gap without.", "The magnetic orders were compared without spin–orbit coupling, which is strong on Os, and can change which is lowest."], "caution": "Some of these results are doubtful; see the notes after them.", "structure": {"cell": {"a": 5.689, "b": 9.801, "c": 5.674, "beta": 110.15}, "sites": [["Na", "2a", 0, 0, 0], ["Na", "4g", 0, 0.3332, 0], ["Cd", "4h", 0, 0.1669, 0.5], ["Os", "2d", 0, 0.5, 0.5], ["O", "4i", 0.2816, 0, 0.7071], ["O", "8j", 0.2161, 0.3551, 0.7157]], "relaxed_in": "r²SCAN", "starting_structure": "a calculated one, made by putting other elements into a structure from the Materials Project or the Crystallography Open Database and relaxing it with the learned potential PET-OMat"}, "values": {"magnetic_order": "antiferromagnetic", "kind_of_order_is_decided_in_this_method": true, "net_moment_μB_per_formula_unit": 0.0, "site_moments_μB": {"Os": [1.42, -1.42], "O1": [0.08, -0.08], "O2": [0.08, -0.08]}, "with_spin_orbit": {"sizes_of_spin_moments_μB": {"Os": 1.37}}, "without_it_on_the_same_k_points": {"sizes_of_spin_moments_μB": {"Os": 1.42}}, "list_of_orders": [{"order": "the ground state's order (spins opposed in half of the Os–Os pairs at 5.66 Å and half at 5.68 Å)", "energy_meV_per_magnetic_atom": -50}, {"order": "spins opposed in half of the Os–Os pairs at 5.66 Å and all at 5.68 Å", "energy_meV_per_magnetic_atom": -49}, {"order": "spins opposed in all of the Os–Os pairs at 5.66 Å and half at 5.68 Å", "energy_meV_per_magnetic_atom": -48}, {"order": "spins opposed in all of the Os–Os pairs at 5.66 Å and none at 5.68 Å", "energy_meV_per_magnetic_atom": -45}, {"order": "parallel spins", "energy_meV_per_magnetic_atom": 0}]}, "ground_state": {"method": "r²SCAN", "program": "dft", "energy_above_hull_meV_per_atom": 0}, "notes_on_the_results": {"notes": ["By their coarse meshes of k-points, the list's energies can be several meV off.", "Spins are opposed in 1/3 of the Os–Os pairs at 5.67 Å and in all at 5.69 Å. The spins form alternating (110) layers, 4.7 Å apart.", "This is the lowest state found from seven collinear starts. The list's distances and energies, per Os, are from rougher runs with fewer k-points, on the structure relaxed from parallel spins. With the two compared states relaxed and with the full k-points, this state lies 51 meV per Os below parallel spins. The list leaves out further states, from −3.4 up.", "By our own fit to the orders' energies, the Os–Os pairs at 5.66 Å favour opposed spins, yet this order has half of them parallel. So a non-collinear order, which this search leaves out, is likely to be lower.", "Without a U, the gap in r²SCAN of a compound with moments on an open d shell can be several times too narrow."]}}